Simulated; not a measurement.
{"material": "amorphous Nb₅₄Hf₄₆ oxide", "nominal_atomic_percent": {"Hf": 14.07, "Nb": 16.51, "O": 69.42}, "how_its_cells_were_made": "The learned potential PET-MAD-S 1.6 cooled 6 melts of about 99 atoms (starting temperature 3900 to 4400 K) at 85 to 97 K/ps, with its pressure corrected to DFT's, to 45% of their starting temperature, and then to 300 K in a few ps. VASP, in r²SCAN+rVV10 without spin, then relaxed each glass's atoms and volume at 0 K. Springs kept the hot anions from pairing. So fast a quench leaves more disorder than a real glass has, and the composition may really crystallise or unmix.", "cell": "Number 4 of 6. One cell's values scatter about the glass's.", "atoms_in_the_cell": {"Hf": 14, "Nb": 16, "O": 68}, "structure": {"method": "A learned potential's quench, last relaxed in r²SCAN+rVV10 by our DFT code.", "cubic_cell_side_angstrom": 10.736, "positions_angstrom": {"Hf": [[9.57, 8.84, 5.57], [4.76, 10.38, 7.46], [1.2, 9.13, 0.14], [1.03, 1.52, 1.26], [6.46, 0.86, 2.46], [3.6, 2.49, 5.97], [7.31, 1.23, 5.94], [9.29, 2.32, 3.43], [2.1, 2.23, 8.78], [9.12, 5.82, 3.82], [4.61, 4.02, 9.48], [3.95, 9.31, 2.75], [9.75, 6.16, 0.7], [6.82, 8.89, 10.62]], "Nb": [[4.06, 5.66, 4.43], [4.12, 0.14, 0.14], [9.55, 8.28, 8.86], [1.48, 4.42, 3.12], [6.26, 8.26, 4.69], [1.1, 6.63, 6.25], [1.32, 10.69, 4.44], [6.77, 4.53, 1.87], [6.85, 1.55, 9.64], [9.93, 3.22, 10.01], [7.14, 5.68, 9.43], [3.95, 7.9, 9.56], [6.61, 4.85, 6.44], [9.38, 9.65, 2.01], [10.41, 3.28, 6.68], [1.7, 5.51, 9.61]], "O": [[10.15, 2.7, 1.4], [1.93, 5.93, 7.84], [0.37, 4.69, 0.17], [5.87, 5.06, 0.22], [4.44, 0.57, 2.02], [8.34, 3.99, 2.97], [9.26, 2.1, 5.54], [0.41, 1.77, 9.96], [6.46, 2.7, 1.55], [0.2, 9.46, 9.19], [8.32, 9.61, 9.61], [2.09, 7.33, 10.51], [10.6, 10.58, 0.89], [8.08, 5.08, 5.32], [4.65, 8.84, 0.84], [10.25, 9.35, 3.6], [8.51, 4.65, 10.56], [4.84, 1.8, 10.0], [6.7, 0.67, 7.94], [8.52, 0.62, 2.37], [4.73, 7.6, 3.57], [5.5, 4.98, 3.06], [6.43, 0.22, 0.43], [0.63, 3.88, 8.64], [6.62, 3.36, 9.28], [5.24, 9.83, 9.37], [2.57, 1.23, 10.61], [10.32, 8.11, 1.04], [8.06, 7.67, 4.42], [10.65, 5.1, 6.45], [5.6, 5.28, 8.15], [8.01, 5.53, 7.86], [8.22, 7.2, 10.19], [2.45, 9.24, 4.11], [6.94, 3.11, 6.68], [5.16, 1.14, 5.94], [2.34, 10.08, 1.59], [3.78, 8.37, 7.84], [5.88, 7.36, 9.61], [2.9, 9.63, 9.86], [7.69, 8.9, 1.7], [8.1, 6.18, 2.03], [1.31, 2.4, 6.74], [2.84, 6.72, 5.44], [3.66, 3.31, 7.83], [10.54, 7.01, 4.81], [2.61, 4.12, 4.73], [0.25, 10.36, 5.87], [2.65, 1.18, 4.74], [10.55, 6.64, 9.48], [0.36, 1.12, 3.22], [10.73, 5.68, 2.47], [4.87, 4.16, 5.52], [7.16, 1.86, 4.04], [2.84, 5.75, 2.87], [5.8, 9.86, 3.55], [8.62, 8.24, 7.27], [0.38, 8.07, 7.06], [9.26, 2.89, 8.13], [5.68, 9.1, 6.19], [3.69, 5.9, 9.68], [2.1, 3.05, 2.12], [3.17, 0.82, 7.65], [8.52, 1.83, 10.3], [5.72, 6.47, 5.43], [8.08, 10.18, 5.41], [10.67, 3.8, 4.21], [2.65, 3.77, 10.09]]}}, "density": {"method": "The volume that VASP's r²SCAN+rVV10 gave after the learned potential's quench.", "known_error": "It was 4% from the measured density (root mean square) in 45 oxide glasses and dense films.", "g_per_cm3": 6.81}, "thermal_conductivity": {"method": "Calculated by the harmonic theory of Allen and Feldman, in r²SCAN+rVV10 without spin, by our plane-wave PAW DFT code. That relaxed the cell's atoms again at its volume, to 0.003 eV/Å, and found its force constants by perturbation theory, at 500 eV and Γ. They were interpolated to 4×4×4 wavevectors, with the long-ranged forces of the Born charges. A mode's diffusivity sums its couplings to the others by the heat flux, and we gave that sum's delta function a Gaussian's standard deviation of 1.2 meV, which is four spacings of the lower half of the modes. The modes have Bose–Einstein statistics, and the structure is frozen at every temperature. Anharmonicity, the long free paths of sound waves, any electrons' heat and a film's interfaces are left out.", "known_error": "It usually reads low, and it failed its check on films. For about 55 bulk oxide glasses at room temperature, it gave a median 0.8 of the measured value, and 0.65 to 1.1 for eight in ten. About a quarter of those were measured as diffusivities, which we multiplied by our own heat capacities. For 19 oxide and nitride films the median was 0.8 too, but that range was 0.5 to 1.6, and it predicted the changes between one laboratory's films no better than assuming none. In–Zn and In–Ga–Zn oxides read 0.45 to 0.75, and no oxide of Hf or Zr could be checked. Other temperatures are nearly unchecked, and the cold values can be much lower still, as Si₃N₄'s was at 100 K.", "cautions": ["Some of these results are doubtful; see the notes after them."], "at_300_k_w_per_m_k": 0.838, "along_x_y_and_z_at_300_k_w_per_m_k": [0.893, 0.839, 0.782], "by_temperature_w_per_m_k": {"100 K": 0.409, "150 K": 0.566, "200 K": 0.685, "250 K": 0.773, "300 K": 0.838, "400 K": 0.921, "500 K": 0.969, "600 K": 0.998}, "notes_on_the_results": {"cautions": ["In this cell, the Bragg reflections are near or over our limit for a glass, so there may be some crystalline order.", "In this cell, some interpolated modes away from Γ are imaginary, and are left out."]}}, "dielectric_response": {"method": "Perturbation theory in r²SCAN+rVV10 by our DFT code, on a shifted 2×2×2 mesh, with the ions' part from the harmonic modes at Γ. One soft mode can dominate that part in a cell.", "known_error": "These weren't themselves checked against measurements. In 356 oxide cells both constants were a median 2% above those of a method in VASP, whose static constant erred by about 25% against measured oxides. That one was 1.6 to 1.8 times too high for five of nine films with much La or Zr, and only 0.4 to 0.6 of the four highest measured constants, those of Nb₂O₅, SrTa₂O₆, LaLuO₃ and a bismuth borate.", "electronic_dielectric_constant": 4.75, "static_dielectric_constant": 31.6, "mean_born_charges_e": {"Hf": 5.34, "Nb": 5.88, "O": -2.48}}, "run_times": ["r²SCAN+rVV10 relaxation, perturbation theory with a field and Allen–Feldman sums in our DFT code (98 atoms): 690 s on 16 vCPUs (AMD EPYC)."]}